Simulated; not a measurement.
{"series": "Zn on Ga in GaAs", "what_changes": "the dopant's concentration, and with it the shape of its ordered array", "about": "These values are gathered from the members' own records, and the series may have further members that aren't given here. A pair of members is compared in the methods that have both. The methods disagree on it if two put it in opposite orders, each by more than any stated margin, and it's otherwise too close to tell if one is within that margin. Signs are counted likewise. A percentage is null where the mean size is within the margin. Agreement between methods doesn't show that they're right.", "quantities": [{"quantity": "free electrons for each dopant, with holes negative", "methods_and_checks": ["Plane-wave PAW calculations in VASP 6.6.1 (our patched build) of ordered supercells with the undoped lattice, on r²SCAN's structures (with rVV10 in a layered host), with no spin–orbit coupling. Our own script unfolds their bands onto the host's."], "members": [{"member": "1.56% of the Ga sites (3.4×10²⁰ cm⁻³)", "r²SCAN": -1.0, "TASK": -1.0, "LAK": -1.0}, {"member": "3.12% of the Ga sites (6.9×10²⁰ cm⁻³)", "HSE06": -1.0, "r²SCAN": -1.0, "TASK": -1.0, "LAK": -1.0}, {"member": "3.7% of the Ga sites (8.1×10²⁰ cm⁻³)", "HSE06": -1.0, "r²SCAN": -1.0, "TASK": -1.0, "LAK": -1.0}, {"member": "6.25% of the Ga sites (1.4×10²¹ cm⁻³)", "HSE06": -1.0, "r²SCAN": -1.0, "TASK": -1.0, "LAK": -1.0}], "agreement": {"margin": 0.15, "all methods": {"on_each_member's_sign": {"agree": 4, "disagree": 0}, "on_each_pair's_order": {"agree": 0, "disagree": 0, "too_close_to_tell": 6}}, "TASK against r²SCAN": {"on_each_member's_sign": {"agree": 4, "disagree": 0}, "on_each_pair's_order": {"agree": 0, "disagree": 0, "too_close_to_tell": 6}, "mean_difference": 0.0, "mean_absolute_difference_as_percent_of_the_mean_size": 0.0, "mean_absolute_difference_in_changes_between_members_as_percent_of_their_mean_size": null}, "LAK against r²SCAN": {"on_each_member's_sign": {"agree": 4, "disagree": 0}, "on_each_pair's_order": {"agree": 0, "disagree": 0, "too_close_to_tell": 6}, "mean_difference": 0.0, "mean_absolute_difference_as_percent_of_the_mean_size": 0.0, "mean_absolute_difference_in_changes_between_members_as_percent_of_their_mean_size": null}, "HSE06 against r²SCAN": {"on_each_member's_sign": {"agree": 3, "disagree": 0}, "on_each_pair's_order": {"agree": 0, "disagree": 0, "too_close_to_tell": 3}, "mean_difference": 0.0, "mean_absolute_difference_as_percent_of_the_mean_size": 0.0, "mean_absolute_difference_in_changes_between_members_as_percent_of_their_mean_size": null}}}, {"quantity": "the change in the gap between the host's band edges, at the undoped lattice, in eV", "methods_and_checks": ["Plane-wave PAW calculations in VASP 6.6.1 (our patched build) of ordered supercells with the undoped lattice, on r²SCAN's structures (with rVV10 in a layered host), with no spin–orbit coupling. Our own script unfolds their bands onto the host's. None of these functionals has the carriers' dynamical screening, which narrows a real doped crystal's gap, and only the hybrid has part of their exchange. The gap's narrowing by carriers missed our check: for Si in β-Ga₂O₃ and Zn in GaAs, HSE06 gave only about 12% of that inferred from measurements, and the meta-GGAs about 5%. For 11 isovalent dopants in tetrahedral hosts and In₂O₃, HSE06's change of gap, with the lattice free, always had the measured sign, and a median error of 0.02 eV, or 18% (15 to 34% in the meta-GGAs). It missed our check on the differences between one host's dopants. The array's shape matters. For 147 dopants in two shapes of cell, scaled to one concentration, r²SCAN's change of gap differed by a median of 0.012 eV (28% of it), and for one in ten by over 0.04 eV, or more than its own size. The edges are the host's own, at Γ and at Γ, and each is the mean of any states that the dopant splits, at one k-point of the cell. Its own states, a split-off one or another valley may lie further into the gap."], "members": [{"member": "1.56% of the Ga sites (3.4×10²⁰ cm⁻³)", "r²SCAN": -0.017, "TASK": -0.023, "LAK": -0.025}, {"member": "3.12% of the Ga sites (6.9×10²⁰ cm⁻³)", "HSE06": -0.034, "r²SCAN": -0.014, "TASK": -0.026, "LAK": -0.028}, {"member": "3.7% of the Ga sites (8.1×10²⁰ cm⁻³)", "HSE06": -0.059, "r²SCAN": -0.031, "TASK": -0.039, "LAK": -0.046}, {"member": "6.25% of the Ga sites (1.4×10²¹ cm⁻³)", "HSE06": -0.02, "r²SCAN": 0.001, "TASK": 0.002, "LAK": -0.02}], "agreement": {"margin": 0.01, "all methods": {"on_each_member's_sign": {"agree": 3, "disagree": 0, "too_close_to_tell": 1}, "on_each_pair's_order": {"agree": 3, "disagree": 0, "too_close_to_tell": 3}}, "TASK against r²SCAN": {"on_each_member's_sign": {"agree": 3, "disagree": 0, "too_close_to_tell": 1}, "on_each_pair's_order": {"agree": 5, "disagree": 0, "too_close_to_tell": 1}, "mean_difference": -0.00625, "mean_absolute_difference_as_percent_of_the_mean_size": 42.9, "mean_absolute_difference_in_changes_between_members_as_percent_of_their_mean_size": 41.4}, "LAK against r²SCAN": {"on_each_member's_sign": {"agree": 3, "disagree": 0, "too_close_to_tell": 1}, "on_each_pair's_order": {"agree": 3, "disagree": 0, "too_close_to_tell": 3}, "mean_difference": -0.0145, "mean_absolute_difference_as_percent_of_the_mean_size": 92.1, "mean_absolute_difference_in_changes_between_members_as_percent_of_their_mean_size": 40.4}, "HSE06 against r²SCAN": {"on_each_member's_sign": {"agree": 2, "disagree": 0, "too_close_to_tell": 1}, "on_each_pair's_order": {"agree": 3, "disagree": 0}, "mean_difference": -0.023, "mean_absolute_difference_as_percent_of_the_mean_size": 150.0, "mean_absolute_difference_in_changes_between_members_as_percent_of_their_mean_size": 25.0}}}, {"quantity": "the change in the gap once the lattice is free, in eV", "methods_and_checks": ["Plane-wave PAW calculations in VASP 6.6.1 (our patched build) of ordered supercells with the undoped lattice, on r²SCAN's structures (with rVV10 in a layered host), with no spin–orbit coupling. Our own script unfolds their bands onto the host's. None of these functionals has the carriers' dynamical screening, which narrows a real doped crystal's gap, and only the hybrid has part of their exchange. The gap's narrowing by carriers missed our check: for Si in β-Ga₂O₃ and Zn in GaAs, HSE06 gave only about 12% of that inferred from measurements, and the meta-GGAs about 5%. For 11 isovalent dopants in tetrahedral hosts and In₂O₃, HSE06's change of gap, with the lattice free, always had the measured sign, and a median error of 0.02 eV, or 18% (15 to 34% in the meta-GGAs). It missed our check on the differences between one host's dopants. The array's shape matters. For 147 dopants in two shapes of cell, scaled to one concentration, r²SCAN's change of gap differed by a median of 0.012 eV (28% of it), and for one in ten by over 0.04 eV, or more than its own size. The edges are the host's own, at Γ and at Γ, and each is the mean of any states that the dopant splits, at one k-point of the cell. Its own states, a split-off one or another valley may lie further into the gap. To that is added the undoped host's change of gap, in r²SCAN, under the strain that would free the doped cell."], "members": [{"member": "1.56% of the Ga sites (3.4×10²⁰ cm⁻³)", "r²SCAN": -0.012, "TASK": -0.018, "LAK": -0.02}, {"member": "3.12% of the Ga sites (6.9×10²⁰ cm⁻³)", "HSE06": -0.026, "r²SCAN": -0.005, "TASK": -0.018, "LAK": -0.02}, {"member": "3.7% of the Ga sites (8.1×10²⁰ cm⁻³)", "HSE06": -0.048, "r²SCAN": -0.02, "TASK": -0.028, "LAK": -0.035}, {"member": "6.25% of the Ga sites (1.4×10²¹ cm⁻³)", "HSE06": -0.002, "r²SCAN": 0.019, "TASK": 0.02, "LAK": -0.002}], "agreement": {"margin": 0.01, "all methods": {"on_each_member's_sign": {"agree": 2, "disagree": 0, "too_close_to_tell": 2}, "on_each_pair's_order": {"agree": 3, "disagree": 0, "too_close_to_tell": 3}}, "TASK against r²SCAN": {"on_each_member's_sign": {"agree": 3, "disagree": 0, "too_close_to_tell": 1}, "on_each_pair's_order": {"agree": 3, "disagree": 0, "too_close_to_tell": 3}, "mean_difference": -0.0065, "mean_absolute_difference_as_percent_of_the_mean_size": 50.0, "mean_absolute_difference_in_changes_between_members_as_percent_of_their_mean_size": 35.5}, "LAK against r²SCAN": {"on_each_member's_sign": {"agree": 2, "disagree": 0, "too_close_to_tell": 2}, "on_each_pair's_order": {"agree": 4, "disagree": 0, "too_close_to_tell": 2}, "mean_difference": -0.0147, "mean_absolute_difference_as_percent_of_the_mean_size": 105.4, "mean_absolute_difference_in_changes_between_members_as_percent_of_their_mean_size": 31.5}, "HSE06 against r²SCAN": {"on_each_member's_sign": {"agree": 1, "disagree": 0, "too_close_to_tell": 2}, "on_each_pair's_order": {"agree": 3, "disagree": 0}, "mean_difference": -0.0233, "mean_absolute_difference_as_percent_of_the_mean_size": 159.1, "mean_absolute_difference_in_changes_between_members_as_percent_of_their_mean_size": 17.9}}}, {"quantity": "the Fermi level's depth into the valence band, in eV", "methods_and_checks": ["Plane-wave PAW calculations in VASP 6.6.1 (our patched build) of ordered supercells with the undoped lattice, on r²SCAN's structures (with rVV10 in a layered host), with no spin–orbit coupling. Our own script unfolds their bands onto the host's. The rise of the absorption edge, or of the Fermi level over the valence edge, missed our check: for 10 donors in oxides and GaN, HSE06's was always above the measured one, by a median of 0.24 eV, or 82%, and the meta-GGAs' by 0.23 to 0.29 eV. It had the right order in 39 of the 41 pairs of one lab's samples that differ by over 0.05 eV. Between two shapes of cell, for 120 donors and acceptors in r²SCAN, the dopant's effect on the Fermi level differed by a median of 0.006 eV (2% of its depth), and for one in ten by over 0.04 eV (9%). Its effect on the mass differed by under 4% of the mass for nine in ten."], "members": [{"member": "1.56% of the Ga sites (3.4×10²⁰ cm⁻³)", "r²SCAN": 0.141, "TASK": 0.147, "LAK": 0.138}, {"member": "3.12% of the Ga sites (6.9×10²⁰ cm⁻³)", "HSE06": 0.226, "r²SCAN": 0.218, "TASK": 0.229, "LAK": 0.214}, {"member": "3.7% of the Ga sites (8.1×10²⁰ cm⁻³)", "HSE06": 0.262, "r²SCAN": 0.248, "TASK": 0.259, "LAK": 0.243}, {"member": "6.25% of the Ga sites (1.4×10²¹ cm⁻³)", "HSE06": 0.339, "r²SCAN": 0.328, "TASK": 0.34, "LAK": 0.32}], "agreement": {"margin": 0.03, "all methods": {"on_each_member's_sign": {"agree": 4, "disagree": 0}, "on_each_pair's_order": {"agree": 5, "disagree": 0, "too_close_to_tell": 1}}, "TASK against r²SCAN": {"on_each_member's_sign": {"agree": 4, "disagree": 0}, "on_each_pair's_order": {"agree": 5, "disagree": 0, "too_close_to_tell": 1}, "mean_difference": 0.01, "mean_absolute_difference_as_percent_of_the_mean_size": 4.3, "mean_absolute_difference_in_changes_between_members_as_percent_of_their_mean_size": 3.0}, "LAK against r²SCAN": {"on_each_member's_sign": {"agree": 4, "disagree": 0}, "on_each_pair's_order": {"agree": 5, "disagree": 0, "too_close_to_tell": 1}, "mean_difference": -0.005, "mean_absolute_difference_as_percent_of_the_mean_size": 2.1, "mean_absolute_difference_in_changes_between_members_as_percent_of_their_mean_size": 2.7}, "HSE06 against r²SCAN": {"on_each_member's_sign": {"agree": 3, "disagree": 0}, "on_each_pair's_order": {"agree": 2, "disagree": 0, "too_close_to_tell": 1}, "mean_difference": 0.011, "mean_absolute_difference_as_percent_of_the_mean_size": 4.2, "mean_absolute_difference_in_changes_between_members_as_percent_of_their_mean_size": 5.5}}}, {"quantity": "the holes' optical mass, in free electron masses", "methods_and_checks": ["Plane-wave PAW calculations in VASP 6.6.1 (our patched build) of ordered supercells with the undoped lattice, on r²SCAN's structures (with rVV10 in a layered host), with no spin–orbit coupling. Our own script unfolds their bands onto the host's. The masses missed our check against measured plasma energies: for 10 pairs of host and dopant, HSE06's median error was 32%, and the meta-GGAs' 19 to 34%. In HSE06, Mo in In₂O₃ got no mass, and counts as a miss. P in Ge was within 1%, Sn in In₂O₃ about 10% too light, C in GaAs 45% too heavy, and Nb in SrTiO₃ 65% too light. Two labs' masses for Al in ZnO themselves differ by a factor of 1.8. Between two shapes of cell, for 120 donors and acceptors in r²SCAN, the dopant's effect on the Fermi level differed by a median of 0.006 eV (2% of its depth), and for one in ten by over 0.04 eV (9%). Its effect on the mass differed by under 4% of the mass for nine in ten."], "members": [{"member": "1.56% of the Ga sites (3.4×10²⁰ cm⁻³)", "r²SCAN": 0.394, "TASK": 0.385, "LAK": 0.411}, {"member": "3.12% of the Ga sites (6.9×10²⁰ cm⁻³)", "HSE06": 0.396, "r²SCAN": 0.405, "TASK": 0.397, "LAK": 0.423}, {"member": "3.7% of the Ga sites (8.1×10²⁰ cm⁻³)", "HSE06": 0.4, "r²SCAN": 0.411, "TASK": 0.404, "LAK": 0.43}, {"member": "6.25% of the Ga sites (1.4×10²¹ cm⁻³)", "HSE06": 0.423, "r²SCAN": 0.434, "TASK": 0.426, "LAK": 0.452}], "agreement": {"margin": 0.03, "all methods": {"on_each_member's_sign": {"agree": 4, "disagree": 0}, "on_each_pair's_order": {"agree": 1, "disagree": 0, "too_close_to_tell": 5}}, "TASK against r²SCAN": {"on_each_member's_sign": {"agree": 4, "disagree": 0}, "on_each_pair's_order": {"agree": 1, "disagree": 0, "too_close_to_tell": 5}, "mean_difference": -0.008, "mean_absolute_difference_as_percent_of_the_mean_size": 1.9, "mean_absolute_difference_in_changes_between_members_as_percent_of_their_mean_size": null}, "LAK against r²SCAN": {"on_each_member's_sign": {"agree": 4, "disagree": 0}, "on_each_pair's_order": {"agree": 1, "disagree": 0, "too_close_to_tell": 5}, "mean_difference": 0.018, "mean_absolute_difference_as_percent_of_the_mean_size": 4.4, "mean_absolute_difference_in_changes_between_members_as_percent_of_their_mean_size": null}, "HSE06 against r²SCAN": {"on_each_member's_sign": {"agree": 3, "disagree": 0}, "on_each_pair's_order": {"agree": 0, "disagree": 0, "too_close_to_tell": 3}, "mean_difference": -0.0103, "mean_absolute_difference_as_percent_of_the_mean_size": 2.5, "mean_absolute_difference_in_changes_between_members_as_percent_of_their_mean_size": null}}}, {"quantity": "the holes' optical mass over that of the undoped host's rigid bands with as many, less one, in %", "methods_and_checks": ["Plane-wave PAW calculations in VASP 6.6.1 (our patched build) of ordered supercells with the undoped lattice, on r²SCAN's structures (with rVV10 in a layered host), with no spin–orbit coupling. Our own script unfolds their bands onto the host's. Between two shapes of cell, for 120 donors and acceptors in r²SCAN, the dopant's effect on the Fermi level differed by a median of 0.006 eV (2% of its depth), and for one in ten by over 0.04 eV (9%). Its effect on the mass differed by under 4% of the mass for nine in ten."], "members": [{"member": "1.56% of the Ga sites (3.4×10²⁰ cm⁻³)", "r²SCAN": 2.0, "TASK": 2.0, "LAK": 2.0}, {"member": "3.12% of the Ga sites (6.9×10²⁰ cm⁻³)", "HSE06": 0.0, "r²SCAN": 1.0, "TASK": 1.0, "LAK": 1.0}, {"member": "3.7% of the Ga sites (8.1×10²⁰ cm⁻³)", "HSE06": 0.0, "r²SCAN": 1.0, "TASK": 1.0, "LAK": 1.0}, {"member": "6.25% of the Ga sites (1.4×10²¹ cm⁻³)", "HSE06": 0.0, "r²SCAN": 1.0, "TASK": 1.0, "LAK": 1.0}], "agreement": {"margin": 8.0, "all methods": {"on_each_member's_sign": {"agree": 0, "disagree": 0, "too_close_to_tell": 4}, "on_each_pair's_order": {"agree": 0, "disagree": 0, "too_close_to_tell": 6}}, "TASK against r²SCAN": {"on_each_member's_sign": {"agree": 0, "disagree": 0, "too_close_to_tell": 4}, "on_each_pair's_order": {"agree": 0, "disagree": 0, "too_close_to_tell": 6}, "mean_difference": 0.0, "mean_absolute_difference_as_percent_of_the_mean_size": null, "mean_absolute_difference_in_changes_between_members_as_percent_of_their_mean_size": null}, "LAK against r²SCAN": {"on_each_member's_sign": {"agree": 0, "disagree": 0, "too_close_to_tell": 4}, "on_each_pair's_order": {"agree": 0, "disagree": 0, "too_close_to_tell": 6}, "mean_difference": 0.0, "mean_absolute_difference_as_percent_of_the_mean_size": null, "mean_absolute_difference_in_changes_between_members_as_percent_of_their_mean_size": null}, "HSE06 against r²SCAN": {"on_each_member's_sign": {"agree": 0, "disagree": 0, "too_close_to_tell": 3}, "on_each_pair's_order": {"agree": 0, "disagree": 0, "too_close_to_tell": 3}, "mean_difference": -1.0, "mean_absolute_difference_as_percent_of_the_mean_size": null, "mean_absolute_difference_in_changes_between_members_as_percent_of_their_mean_size": null}}}, {"quantity": "the rise of the vertical absorption edge with holes, at the undoped lattice, in eV", "methods_and_checks": ["Plane-wave PAW calculations in VASP 6.6.1 (our patched build) of ordered supercells with the undoped lattice, on r²SCAN's structures (with rVV10 in a layered host), with no spin–orbit coupling. Our own script unfolds their bands onto the host's. None of these functionals has the carriers' dynamical screening, which narrows a real doped crystal's gap, and only the hybrid has part of their exchange. The rise of the absorption edge, or of the Fermi level over the valence edge, missed our check: for 10 donors in oxides and GaN, HSE06's was always above the measured one, by a median of 0.24 eV, or 82%, and the meta-GGAs' by 0.23 to 0.29 eV. It had the right order in 39 of the 41 pairs of one lab's samples that differ by over 0.05 eV."], "members": [{"member": "1.56% of the Ga sites (3.4×10²⁰ cm⁻³)", "r²SCAN": 0.243, "TASK": 0.237, "LAK": 0.224}, {"member": "3.12% of the Ga sites (6.9×10²⁰ cm⁻³)", "HSE06": 0.374, "r²SCAN": 0.389, "TASK": 0.376, "LAK": 0.357}, {"member": "3.7% of the Ga sites (8.1×10²⁰ cm⁻³)", "HSE06": 0.406, "r²SCAN": 0.422, "TASK": 0.413, "LAK": 0.387}, {"member": "6.25% of the Ga sites (1.4×10²¹ cm⁻³)", "HSE06": 0.596, "r²SCAN": 0.608, "TASK": 0.605, "LAK": 0.558}], "agreement": {"margin": 0.03, "all methods": {"on_each_member's_sign": {"agree": 4, "disagree": 0}, "on_each_pair's_order": {"agree": 5, "disagree": 0, "too_close_to_tell": 1}}, "TASK against r²SCAN": {"on_each_member's_sign": {"agree": 4, "disagree": 0}, "on_each_pair's_order": {"agree": 6, "disagree": 0}, "mean_difference": -0.00775, "mean_absolute_difference_as_percent_of_the_mean_size": 1.9, "mean_absolute_difference_in_changes_between_members_as_percent_of_their_mean_size": 2.9}, "LAK against r²SCAN": {"on_each_member's_sign": {"agree": 4, "disagree": 0}, "on_each_pair's_order": {"agree": 5, "disagree": 0, "too_close_to_tell": 1}, "mean_difference": -0.034, "mean_absolute_difference_as_percent_of_the_mean_size": 8.2, "mean_absolute_difference_in_changes_between_members_as_percent_of_their_mean_size": 8.5}, "HSE06 against r²SCAN": {"on_each_member's_sign": {"agree": 3, "disagree": 0}, "on_each_pair's_order": {"agree": 3, "disagree": 0}, "mean_difference": -0.0143, "mean_absolute_difference_as_percent_of_the_mean_size": 3.0, "mean_absolute_difference_in_changes_between_members_as_percent_of_their_mean_size": 1.8}}}, {"quantity": "the lattice's mean linear strain over the dopants' density, in Å³", "methods_and_checks": ["r²SCAN in VASP 6.6.1 (our patched build): the stress of an ordered supercell, relaxed at the undoped lattice, over the host's stiffness. Against measured lattices, for 17 dopants in Si, Ge, diamond, GaAs, GaSb and two oxides, the median error in the strain over the dopants' density was 0.25 Å³, or 9%, with every sign right, which passed our check. In those oxides, Nb's in SrTiO₃ was 1% too large, and Sn's in In₂O₃ 37% too small. It has no layered host."], "members": [{"member": "1.56% of the Ga sites (3.4×10²⁰ cm⁻³)", "r²SCAN": -0.55}, {"member": "3.12% of the Ga sites (6.9×10²⁰ cm⁻³)", "r²SCAN": -0.52}, {"member": "3.7% of the Ga sites (8.1×10²⁰ cm⁻³)", "r²SCAN": -0.55}, {"member": "6.25% of the Ga sites (1.4×10²¹ cm⁻³)", "r²SCAN": -0.54}]}]}